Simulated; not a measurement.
{"formula": "CaMg14MnO16", "space_group": "Pmmm", "property": "magnetic ordering temperature, exchange couplings and magnons", "method": {"name": "r²SCAN linear response, with a classical Monte Carlo", "program": "The DFT code and UppASD 6.0.2"}, "notes": ["The spins are turned slightly, with all the electrons free to relax, and the energy is mapped on E = −Σ J e·e over pairs of unit vectors, so a positive J favours parallel spins.", "The magnons are from linear spin-wave theory without anisotropy.", "The response leaves out the U with which the crystal was relaxed.", "The Curie–Weiss temperature is much rougher than an ordering temperature, and can have the wrong sign where couplings compete.", "A coupling's neighbours are the number of such pairs that an atom of its first site has, on average.", "With the same couplings, quantum spins S would have mean-field and Curie–Weiss temperatures (S + 1)/S times as large as these classical ones.", "The remaining notes are on the crystal's structure and ground state.", "In our tests on oxides of divalent Mn or Ni, the gap in r²SCAN with a U was mostly too narrow, by up to 1.8 eV.", "r²SCAN+U can choose the wrong magnetic order, or give one to a crystal that really has none."], "caution": "Some of these results are doubtful; see the notes after them.", "structure": {"cell": {"a": 4.288, "b": 8.53, "c": 8.538}, "sites": [["Ca", "1a", 0, 0, 0], ["Mg", "1e", 0, 0.5, 0], ["Mg", "1g", 0, 0.5, 0.5], ["Mg", "2o", 0.5, 0.2559, 0], ["Mg", "2p", 0.5, 0.2528, 0.5], ["Mg", "2s", 0.5, 0, 0.2541], ["Mg", "2t", 0.5, 0.5, 0.2506], ["Mg", "4u", 0, 0.2547, 0.2525], ["Mn", "1c", 0, 0, 0.5], ["O", "1b", 0.5, 0, 0], ["O", "1d", 0.5, 0, 0.5], ["O", "1f", 0.5, 0.5, 0], ["O", "1h", 0.5, 0.5, 0.5], ["O", "2m", 0, 0.2641, 0], ["O", "2n", 0, 0.2604, 0.5], ["O", "2q", 0, 0, 0.2575], ["O", "2r", 0, 0.5, 0.2512], ["O", "4v", 0.5, 0.2498, 0.2504]], "relaxed_in": "r²SCAN+U (U = 1.7 eV on Mn)", "starting_structure": "a calculated one from the Materials Project"}, "values": {"neel_temperature_K": null, "mean_field_temperature_K": 157, "curie_weiss_temperature_K": -153, "model_keeps_the_order": true, "magnon_bandwidth_meV": 16, "fastest_magnon_speed_km_per_s": 11, "slowest_magnon_speed_km_per_s": 0.29, "mean_spins_with_what_they_induce_μB": {"Mn": 4.97}, "chief_couplings": [{"pair": "Mn–Mn", "distance_Å": 4.29, "neighbours": 2, "spins": "opposed", "J_meV": -19.9}, {"pair": "Mn–Mn", "distance_Å": 8.53, "neighbours": 2, "spins": "opposed", "J_meV": -0.11}, {"pair": "Mn–Mn", "distance_Å": 8.53, "neighbours": 2, "spins": "parallel", "J_meV": -0.01}, {"pair": "Mn–Mn", "distance_Å": 8.58, "neighbours": 2, "spins": "parallel", "J_meV": 0.25}]}, "ground_state": {"method": "r²SCAN+U", "program": "dft", "energy_above_hull_meV_per_atom": 47, "magnetic_order": "antiferromagnetic"}, "notes_on_the_results": {"notes": ["In this calculation it is an insulator.", "All of one atom's couplings add up to: Mn +40.5 meV. In such a sum each counts as positive where it favours this order. The model fades them out between 7 and 14 Å, and each sum is of the faded ones, though the chief couplings are given whole. In the model, parallel spins lie 40 meV per spin above this order, with the structure held.", "In the model this order is stable against every small turn, so no spiral, canting or other order lies lower.", "In a classical Monte Carlo (UppASD) it orders at 13 K, against 157 K in mean field. Its couplings of over a twentieth of the strongest join the spins only into chains. The Monte Carlo's figure then rests on what little holds the order together, and on the shape of the sample that was simulated, so it isn't given as a value. Whether and where the real crystal orders would also depend on quantum fluctuations and on the anisotropy, which is left out.", "The response is on a k-mesh of 36 points, with a smearing of 0.05 eV.", "For Cr, Mn, Fe and Ni, r²SCAN's couplings are usually too strong (judging by Alaei et al., arXiv:2504.15764). Classical spins order too low, which partly hides that in the temperature."]}, "run_times": {"this_property": ["r²SCAN single point (64 atoms, 36 k-points, spin-polarised, light settings): 20 s on 16 vCPUs (AMD EPYC).", "r²SCAN single point with exchange couplings (64 atoms, 36 k-points, spin-polarised): 3.4 min on 16 vCPUs (Intel Xeon).", "UppASD, classical Heisenberg Monte Carlo temperature scan with the model's ground state and spin waves (2 spins and 38 couplings per cell, supercells of some thousands of spins): 2.1 min on 2 vCPUs (AMD EPYC).", "Together these used 64 vCPU-minutes."]}}